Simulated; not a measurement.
{"material": "Pb(001) on MoN-ended MoN(11−20) (δ-MoN structure)", "family": "metal films on conducting carbides and nitrides", "design": {"metal": "Pb(001)", "substrate": "MoN(11-20):MoN"}, "interface": "Pb(001) on MoN-ended MoN(11−20) (δ-MoN structure)", "metal_structure": "fcc", "model": "A clean film on a clean face, at 0 K. It is strained to a common cell with at least six of its atoms to a layer, and never to a smaller one or a multiple of that, even where the two lattices match, so it usually meets the face at many different sites. The work of adhesion is the work to part them, or twice the metal's surface energy if that is less. The contact angle follows from it by the Young–Dupré equation.", "method": "r²SCAN+rVV10 with PAW at 450 eV, in the DFT code. The learned potential PET-MAD searched for the face's reconstruction and the film's placing, and DFT relaxed the lowest that it found, with the ceramic's lower half held and the film's outer layers rigid. There is no dipole correction. Each material's crystal and surface energy, and an insulator's band edges, were calculated once beforehand, and aren't among this design's timed runs.", "check_against_measurements": {"summary": "The work of adhesion was compared with published wetting, mostly read at second hand (Samsonov 1980, Xiao 1996, Nicholas 1998, Frage 2002, and others). Nearly all is of liquid drops, whose works were divided by 0.78, the median ratio of the liquids' measured tensions to the calculated surface energies. Only six pairs on these crystals were scored, too few for a verdict. Changes between Ag, Cu, Co and Ni on TiN were 0.89 J/m² off, against 1.68 for predicting none. The one change of substrate was 2.7 J/m² off, against a single doubtful angle for Co on ZrN, so the least change is supported only for a change of metal. On TiN and TiC, Ag, Cu, Co and Sn came out 0.5 to 1.2 J/m² too high. Pairs that reacted in the laboratory or were disputed were left out, though some are allowed here, such as Co on TiC. The angle was not scored, and the height is unchecked. Those six are all on the rock salt structure. Two that were found later, Cu on Mo₂C and Ag on Ti₂SnC, were missed by 0.1 and 0.2 J/m². The second was calculated to wet fully, so its value is just twice silver's surface energy. The other structures are unchecked, as are films of Sb, Bi and compounds.", "properties": {"work of adhesion": {"bar": "missed, with an error in a change of 1.30 J/m² where at most 0.45 was allowed, on 4 independent changes where 8 were needed", "least_change_taken_as_resolved": "1.5 J/m²"}}}, "warnings": ["This face's ending names its highest atoms, or an ionic crystal's highest cation, which needn't make up its whole outer plane.", "To fit the cell, the film is strained by over 7% in one direction, far more than a thick film would hold. The work to part is that strained film's, while the metal's surface energy, which sets the contact angle and caps the work of adhesion, is the unstrained one."], "caution": "Some of these results are doubtful; see the notes after them.", "work_of_adhesion_J_per_m2": 0.93, "work_to_part_J_per_m2": 1.55, "work_to_part_before_sides_relax_J_per_m2": 1.96, "work_to_part_by_PET_MAD_J_per_m2": 1.07, "given_back_as_sides_relax_J_per_m2": {"film": 0.27, "ceramic": 0.14}, "contact_angle_degrees": 0, "metal_surface_energy_J_per_m2": 0.47, "ceramic_surface_energy_mean_of_both_faces_J_per_m2": 2.89, "first_layer_above_highest_ceramic_atom_angstrom": 2.3, "first_layer_to_nearest_ceramic_atom": {"Pb–Mo": {"least_angstrom": 2.85, "mean_angstrom": 3.01, "film_atoms": 9, "film_atoms_near_the_least": 8, "near_means_within_angstrom": 0.35}, "Pb–N": {"least_angstrom": 2.57, "mean_angstrom": 3.03, "film_atoms": 9, "film_atoms_near_the_least": 4, "near_means_within_angstrom": 0.35}}, "in_the_top_angstrom_of_a_cell_of_the_bare_face": "4 N and 4 Mo", "area_angstrom2": 111.6, "film_principal_strains": [0.0714, -0.0567], "angle_as_laid_between_film_shortest_in_plane_bond_and_face_shortest_repeat_degrees": 0.0, "k_mesh": [3, 2, 1], "crystals": ["MoN is indexed in P63mc, with a = 5.723 Å, c = 5.630 Å, as DFT relaxed it. It started from the Crystallography Open Database's entry 1532798, which PET-MAD relaxed first."], "structure_relaxed_by_PET_MAD": {"cell_angstrom": [[-9.913, 0.0, 0.0], [0.0, -11.26, 0.0], [0.0, 0.0, 29.423]], "elements": ["Mo", "Mo", "Mo", "Mo", "N", "N", "N", "N", "N", "N", "N", "N", "Mo", "Mo", "Mo", "Mo", "Mo", "Mo", "N", "N", "N", "N", "N", "N", "Mo", "Mo", "Mo", "Mo", "N", "N", "Mo", "Mo", "Mo", "Mo", "Mo", "Mo", "N", "N", "N", "N", "N", "N", "N", "N", "Mo", "Mo", "Mo", "Mo", "N", "N", "N", "N", "N", "N", "Mo", "Mo", "Mo", "Mo", "Mo", "Mo", "Mo", "Mo", "N", "N", "Mo", "Mo", "Mo", "Mo", "N", "N", "N", "N", "N", "N", "N", "N", "Mo", "Mo", "Mo", "Mo", "N", "N", "N", "N", "Mo", "Mo", "N", "N", "Mo", "Mo", "Mo", "Mo", "Mo", "Mo", "N", "N", "Pb", "Pb", "Pb", "Pb", "Pb", "Pb", "Pb", "Pb", "Pb", "Pb", "Pb", "Pb", "Pb", "Pb", "Pb", "Pb", "Pb", "Pb", "Pb", "Pb", "Pb", "Pb", "Pb", "Pb", "Pb", "Pb", "Pb", "Pb", "Pb", "Pb", "Pb", "Pb", "Pb", "Pb", "Pb", "Pb"], "positions_angstrom": [[-7.475, -2.779, 6.731], [-7.475, -8.408, 6.731], [-2.439, -11.222, 6.731], [-2.439, -5.592, 6.731], [-3.948, -4.278, 6.703], [-3.948, -9.908, 6.703], [-5.965, -1.464, 6.704], [-5.965, -7.094, 6.704], [-2.324, -1.337, 5.5], [-2.324, -6.967, 5.5], [-7.59, -4.153, 5.5], [-7.59, -9.783, 5.5], [-7.416, -11.231, 6.699], [-7.416, -5.601, 6.699], [-2.496, -2.785, 6.699], [-2.496, -8.415, 6.699], [-4.79, -2.896, 7.994], [-4.79, -8.526, 7.994], [-6.64, -4.12, 8.051], [-6.64, -9.75, 8.051], [-3.273, -1.305, 8.051], [-3.273, -6.935, 8.051], [-8.922, -1.385, 6.776], [-8.922, -7.015, 6.776], [-9.874, -5.629, 8.04], [-9.874, -11.259, 8.04], [-0.04, -2.813, 8.04], [-0.04, -8.443, 8.04], [-0.991, -4.2, 6.777], [-0.991, -9.83, 6.777], [-5.124, -0.081, 7.994], [-5.124, -5.71, 7.994], [-2.546, -2.824, 9.38], [-2.546, -8.454, 9.38], [-7.367, -0.009, 9.38], [-7.367, -5.639, 9.38], [-9.088, -4.269, 9.497], [-9.088, -9.899, 9.497], [-0.826, -1.454, 9.497], [-0.826, -7.084, 9.497], [-5.782, -1.454, 9.498], [-5.782, -7.084, 9.498], [-4.131, -4.269, 9.498], [-4.131, -9.899, 9.498], [-2.41, -0.009, 9.615], [-2.41, -5.639, 9.615], [-7.503, -2.824, 9.615], [-7.503, -8.454, 9.615], [-1.658, -4.11, 10.902], [-1.666, -9.73, 10.902], [-8.252, -1.293, 10.893], [-8.25, -6.92, 10.9], [-3.288, -1.469, 10.9], [-3.288, -7.11, 10.902], [-9.8, -2.808, 10.887], [-9.802, -8.436, 10.874], [-4.921, -5.655, 10.864], [-4.936, -11.287, 10.89], [-4.983, -2.843, 10.873], [-4.994, -8.466, 10.889], [-0.115, 0.009, 10.881], [-0.11, -5.627, 10.882], [-6.619, -4.298, 10.89], [-6.626, -9.915, 10.901], [-7.477, -2.818, 12.306], [-7.488, -8.437, 12.314], [-2.422, -11.254, 12.318], [-2.442, -5.632, 12.31], [-4.091, -4.226, 12.319], [-4.121, -9.883, 12.364], [-5.799, -1.444, 12.338], [-5.822, -7.043, 12.335], [-0.821, -1.439, 12.356], [-0.845, -7.083, 12.347], [-9.086, -4.258, 12.349], [-9.073, -9.891, 12.342], [-7.373, -0.002, 12.515], [-7.42, -5.633, 12.595], [-2.488, -2.812, 12.555], [-2.512, -8.464, 12.594], [-6.531, -4.159, 13.672], [-6.577, -9.771, 13.724], [-8.31, -1.437, 13.685], [-8.324, -7.05, 13.694], [-4.9, -2.803, 13.662], [-4.902, -8.415, 13.633], [-3.367, -1.331, 13.661], [-3.362, -6.987, 13.687], [-0.027, -5.632, 13.662], [-0.03, -11.228, 13.668], [-9.892, -2.813, 13.668], [-9.878, -8.44, 13.682], [-5.066, -11.244, 13.662], [-4.974, -5.603, 13.63], [-1.611, -4.236, 13.735], [-1.572, -9.867, 13.695], [-12.989, -15.826, 15.733], [-13.632, -12.635, 16.185], [-13.913, -20.621, 16.202], [-8.865, -15.874, 16.173], [-10.454, -12.602, 16.33], [-10.949, -18.573, 16.132], [-15.963, -17.522, 16.211], [-16.866, -12.951, 15.733], [-18.064, -20.978, 15.748], [-16.394, -19.75, 18.293], [-15.709, -15.107, 18.449], [-15.734, -11.686, 18.678], [-13.167, -18.052, 18.445], [-12.449, -14.652, 18.878], [-12.577, -10.453, 18.861], [-9.438, -18.262, 18.89], [-9.144, -14.403, 18.896], [-9.254, -10.769, 18.835], [-14.21, -16.391, 21.446], [-14.21, -12.638, 21.446], [-14.21, -20.144, 21.446], [-10.906, -16.391, 21.446], [-10.906, -12.638, 21.446], [-10.906, -20.144, 21.446], [-17.515, -16.391, 21.446], [-17.515, -12.638, 21.446], [-17.515, -20.144, 21.446], [-15.862, -18.268, 23.923], [-15.862, -14.515, 23.923], [-15.862, -10.761, 23.923], [-12.558, -18.268, 23.923], [-12.558, -14.515, 23.923], [-12.558, -10.761, 23.923], [-9.254, -18.268, 23.923], [-9.254, -14.515, 23.923], [-9.254, -10.761, 23.923]]}, "structure_relaxed_by_DFT": {"cell_angstrom": [[-9.913, 0.0, 0.0], [0.0, -11.26, 0.0], [0.0, 0.0, 29.423]], "elements": ["Mo", "Mo", "Mo", "Mo", "N", "N", "N", "N", "N", "N", "N", "N", "Mo", "Mo", "Mo", "Mo", "Mo", "Mo", "N", "N", "N", "N", "N", "N", "Mo", "Mo", "Mo", "Mo", "N", "N", "Mo", "Mo", "Mo", "Mo", "Mo", "Mo", "N", "N", "N", "N", "N", "N", "N", "N", "Mo", "Mo", "Mo", "Mo", "N", "N", "N", "N", "N", "N", "Mo", "Mo", "Mo", "Mo", "Mo", "Mo", "Mo", "Mo", "N", "N", "Mo", "Mo", "Mo", "Mo", "N", "N", "N", "N", "N", "N", "N", "N", "Mo", "Mo", "Mo", "Mo", "N", "N", "N", "N", "Mo", "Mo", "N", "N", "Mo", "Mo", "Mo", "Mo", "Mo", "Mo", "N", "N", "Pb", "Pb", "Pb", "Pb", "Pb", "Pb", "Pb", "Pb", "Pb", "Pb", "Pb", "Pb", "Pb", "Pb", "Pb", "Pb", "Pb", "Pb", "Pb", "Pb", "Pb", "Pb", "Pb", "Pb", "Pb", "Pb", "Pb", "Pb", "Pb", "Pb", "Pb", "Pb", "Pb", "Pb", "Pb", "Pb"], "positions_angstrom": [[-7.475, -2.779, 6.731], [-7.475, -8.408, 6.731], [-2.439, -11.222, 6.731], [-2.439, -5.592, 6.731], [-3.948, -4.278, 6.703], [-3.948, -9.908, 6.703], [-5.965, -1.464, 6.704], [-5.965, -7.094, 6.704], [-2.324, -1.337, 5.5], [-2.324, -6.967, 5.5], [-7.59, -4.153, 5.5], [-7.59, -9.783, 5.5], [-7.416, -11.231, 6.699], [-7.416, -5.601, 6.699], [-2.496, -2.785, 6.699], [-2.496, -8.415, 6.699], [-4.79, -2.896, 7.994], [-4.79, -8.526, 7.994], [-6.64, -4.12, 8.051], [-6.64, -9.75, 8.051], [-3.273, -1.305, 8.051], [-3.273, -6.935, 8.051], [-8.922, -1.385, 6.776], [-8.922, -7.015, 6.776], [-9.874, -5.629, 8.04], [-9.874, -11.259, 8.04], [-0.04, -2.813, 8.04], [-0.04, -8.443, 8.04], [-0.991, -4.2, 6.777], [-0.991, -9.83, 6.777], [-5.124, -0.081, 7.994], [-5.124, -5.71, 7.994], [-2.546, -2.824, 9.38], [-2.546, -8.454, 9.38], [-7.367, -0.009, 9.38], [-7.367, -5.639, 9.38], [-9.088, -4.269, 9.497], [-9.088, -9.899, 9.497], [-0.826, -1.454, 9.497], [-0.826, -7.084, 9.497], [-5.782, -1.454, 9.498], [-5.782, -7.084, 9.498], [-4.131, -4.269, 9.498], [-4.131, -9.899, 9.498], [-2.41, -0.009, 9.615], [-2.41, -5.639, 9.615], [-7.503, -2.824, 9.615], [-7.503, -8.454, 9.615], [-1.65, -4.101, 10.894], [-1.66, -9.733, 10.902], [-8.259, -1.289, 10.89], [-8.26, -6.92, 10.896], [-3.298, -1.45, 10.904], [-3.303, -7.088, 10.901], [-9.822, -2.793, 10.877], [-9.824, -8.421, 10.864], [-4.983, -5.605, 10.896], [-4.978, -11.231, 10.93], [-4.913, -2.787, 10.917], [-4.935, -8.417, 10.92], [-0.092, 0.021, 10.881], [-0.088, -5.608, 10.868], [-6.602, -4.272, 10.898], [-6.608, -9.892, 10.917], [-7.497, -2.813, 12.278], [-7.513, -8.432, 12.312], [-2.414, -11.244, 12.313], [-2.406, -5.617, 12.301], [-4.084, -4.256, 12.313], [-4.104, -9.885, 12.352], [-5.809, -1.445, 12.334], [-5.83, -7.067, 12.323], [-0.824, -1.46, 12.343], [-0.828, -7.082, 12.305], [-9.088, -4.268, 12.32], [-9.084, -9.906, 12.322], [-7.38, 0.005, 12.471], [-7.402, -5.636, 12.509], [-2.53, -2.812, 12.487], [-2.521, -8.446, 12.503], [-6.507, -4.15, 13.62], [-6.558, -9.76, 13.719], [-8.316, -1.361, 13.631], [-8.35, -6.973, 13.656], [-4.853, -2.792, 13.62], [-4.856, -8.395, 13.612], [-3.389, -1.316, 13.634], [-3.396, -6.953, 13.606], [-0.113, -5.565, 13.62], [-0.123, -11.189, 13.623], [-9.762, -2.742, 13.636], [-9.821, -8.374, 13.628], [-5.095, -11.232, 13.624], [-5.042, -5.596, 13.6], [-1.581, -4.149, 13.674], [-1.566, -9.808, 13.689], [-13.099, -15.826, 15.81], [-13.481, -12.608, 16.201], [-13.53, -20.525, 16.083], [-8.664, -15.777, 16.052], [-10.314, -12.622, 16.296], [-10.881, -18.459, 16.07], [-15.837, -17.822, 16.127], [-16.696, -12.924, 15.76], [-18.141, -21.046, 15.747], [-16.399, -19.883, 18.256], [-15.925, -15.148, 18.232], [-15.782, -11.742, 18.609], [-13.098, -18.074, 18.484], [-12.726, -14.647, 18.926], [-12.719, -10.493, 18.861], [-9.485, -18.303, 18.869], [-9.408, -14.56, 18.882], [-9.364, -10.867, 18.883], [-14.309, -16.43, 21.334], [-14.309, -12.677, 21.334], [-14.309, -20.183, 21.334], [-11.004, -16.43, 21.334], [-11.004, -12.677, 21.334], [-11.004, -20.183, 21.334], [-17.613, -16.43, 21.334], [-17.613, -12.677, 21.334], [-17.613, -20.183, 21.334], [-15.961, -18.307, 23.811], [-15.961, -14.554, 23.811], [-15.961, -10.8, 23.811], [-12.657, -18.307, 23.811], [-12.657, -14.554, 23.811], [-12.657, -10.8, 23.811], [-9.352, -18.307, 23.811], [-9.352, -14.554, 23.811], [-9.352, -10.8, 23.811]]}, "work_of_adhesion_is_capped": "The calculated work to part is larger than the metal's own work of cohesion, so the work of adhesion is the latter. The work to part is the interface's, and a margin of under about 0.1 J/m² doesn't settle which would break first.", "notes_on_the_results": {"warnings": ["The first layer's atoms have moved sideways against one another by 1.2 Å in rms, so that layer has turned or rearranged under the rest of the film, and the results are for that structure. In PET-MAD this placing takes 1.07 J/m² to part, against a median of 1.07 for all 16.", "Relaxed from where they part, the two sides would give 1.62 J/m². The work to part is less, since a side lies lower when it's relaxed as it was first made."]}, "run_times": ["search of a film's placings with PET-MAD (132 atoms): 98 s on 16 vCPUs (Intel Xeon).", "r²SCAN+rVV10 relaxation of a slab, 5 runs (36 to 132 atoms): 52 to 590 s each on 16 vCPUs (AMD EPYC, Intel Xeon)."]}